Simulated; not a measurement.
{"formula": "CeHBr", "space_group": "R-3m", "property": "electric field gradients and quadrupole couplings", "method": {"name": "r²SCAN+rVV10", "program": "dft", "known_error": "In our tests on 74 crystals, none a known magnet or with a U, 83 quadrupole couplings lay typically 10% from the measured ones, but small ones can be far off, and in four salts with nearly degenerate d orbitals Fe's Mössbauer splittings were mostly 1.6 to 3 times too large."}, "notes": ["Spin–orbit coupling is left out, which can move the gradients at and beside Ce. In our tests it moved some heavy elements' by next to nothing, and Bi's in Bi₂Se₃ by over half.", "The gradients are those of the magnetic state, whose order, uneven filling of the orbitals or slight distortion can give a site a gradient or an asymmetry that the structure's symmetry forbids.", "Our tests had no ²H.", "The remaining notes are on the crystal's structure and ground state.", "r²SCAN leaves the 4f electron of trivalent Ce at the Fermi level, which can make an insulator a metal. A partly filled 4f shell has several states in r²SCAN, and a calculation can end in one that is up to 0.1 eV per atom above the lowest.", "Without a U, r²SCAN+rVV10 can turn an insulating oxide or halide with moments into a metal.", "r²SCAN+rVV10 can give a metal moments that are too large, or that the real one lacks, and can choose the wrong order."], "caution": "Some of these results are doubtful; see the notes after them.", "structure": {"cell": {"a": 4.063, "c": 29.456}, "sites": [["Ce", "6c", 0, 0, 0.1172], ["H", "6c", 0, 0, 0.1973], ["Br", "6c", 0, 0, 0.3859]], "relaxed_in": "r²SCAN+rVV10", "starting_structure": "a calculated one from the Open Quantum Materials Database"}, "values": {"sites": null}, "ground_state": {"method": "r²SCAN+rVV10", "program": "dft", "energy_above_hull_meV_per_atom": 0, "magnetic_order": "antiferromagnetic"}, "notes_on_the_results": {"notes": ["The gradients are for atoms at rest. Vzz is the tensor's principal value of largest size, in 10²¹ V/m², and η its asymmetry. C_Q is the size of eQVzz/h, for ⁷⁹Br, which has spin 3/2 and Q = +308.7 mb (Stone, IAEA, INDC(NDS)-0833, 2021). None is given as a value, since a gradient at Br didn't settle.", "The gradient at Br didn't settle, since its Vzz of about +1.10 changes by 0.90 on a coarser mesh of k-points.", "Vzz at other sites: Ce −2.68, H +0.04. Vzz at Ce is unsure, since the f shell may be partly filled, and this calculation can't be relied on for which of its orbitals are filled.", "At another element's site that isn't called unsure, a coarser mesh of k-points may change the gradient by up to a quarter, or by 0.04 × 10²¹ V/m² where it is small.", "The remaining notes are on the crystal's structure and ground state.", "In its magnetic order, a distortion strains the crystal by up to 0.3% and shifts atoms by up to 0.02 Å, which is averaged out in the structure that is given."]}, "run_times": {"this_property": ["r²SCAN+rVV10 single point with electric field gradients, 3 runs (12 atoms, spin-polarised): from 3.5 min to 5.4 min (both of those: 702 k-points) on 16 vCPUs (Intel Xeon), summing to 13 min."]}}